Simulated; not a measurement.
{"formula": "K3PmSm2O6", "space_group": "C2/m", "property": "Bader charges", "method": {"name": "r²SCAN, with Bader's analysis of the density", "program": "our DFT code", "known_error": "In our tests on ten compounds of lanthanides with 4f in the core, our DFT code's charge on the lanthanide was 0.03 to 0.08 e higher than VASP's, and no other element's differed by more."}, "notes": ["A Bader charge is not an oxidation state: in a salt it's usually smaller, and in an alloy it also counts how the atoms share the space.", "Our own script averages the atoms' charges, and gives any maximum of the density on a bond between two like atoms of a non-metal or metalloid to those atoms.", "The remaining notes are on the crystal's structure and ground state.", "Pm and Sm are calculated as trivalent, with their 4f electrons held in the core, so those moments and levels are left out. Their PAW files are pslibrary's, regenerated with an added f projector that was set by agreement with VASP.", "Sm's empty 4f level may really lie below the conduction band, and narrow the gap.", "The gap in r²SCAN is usually too narrow, unless a real 4f level lies inside it."], "structure": {"cell": {"a": 6.182, "b": 10.707, "c": 6.56, "beta": 108.31}, "sites": [["K", "2a", 0, 0, 0], ["K", "4g", 0, 0.333, 0], ["Pm", "2d", 0, 0.5, 0.5], ["Sm", "4h", 0, 0.1667, 0.5], ["O", "4i", 0.2283, 0, 0.6911], ["O", "8j", 0.2313, 0.3323, 0.6909]], "relaxed_in": "r²SCAN", "starting_structure": "a calculated one from the Alexandria database"}, "values": {"mean_charges_e": {"K": 0.81, "Pm": 2.1, "Sm": 2.1, "O": -1.45}, "mean_basin_volumes_Å3": {"K": 19.2, "Pm": 16.5, "Sm": 16.0, "O": 16.7}}, "ground_state": {"method": "r²SCAN", "program": "our DFT code", "energy_above_hull_meV_per_atom": 0, "magnetic_order_without_4f_moments": "none"}, "run_times": {"this_property": ["Our DFT code, r²SCAN single point with Bader charges (12 atoms, 192 k-points): 22 s on 4 vCPUs (Intel Xeon)."]}}